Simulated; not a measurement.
{"formula": "Cu2AuPS4", "space_group": "I-42m", "property": "surface energy and band edges", "of": {"face": "(0 0 1)", "termination": "half a plane of Cu, with 2 S at 1.23 Å beneath it as cut"}, "method": {"name": "r²SCAN on a slab, with HSE06 for the band edges that are marked so", "program": "dft", "known_error": "In our tests on ten faces, ionisation energies were on average 0.4 eV off in HSE06 and 0.8 in r²SCAN, and up to 1.1 and 1.7 too low (MgO), and seven faces' affinities 0.3 and 0.4 eV off on average, and up to 0.9 and 1.2; the surface energy is untested."}, "notes": ["The cut leaves half of one plane on each side, and a face that ends in a whole plane can have very different values.", "The cut breaks 13.6 Cu–S (2.29 Å) bonds per nm², for the two new faces together.", "The slab is bare and stoichiometric. A learned potential (PET-OMat) chose its cut and starting positions, from which r²SCAN relaxed it, with its middle held. A reconstruction may have been missed.", "The values leave out spin–orbit coupling.", "The remaining notes are on the crystal's structure and ground state.", "r²SCAN puts Cu's and Ag's filled d levels too high, so such a compound's gap is typically 0.6 to 1.1 eV too narrow, and can close."], "values": {"surface_energy_J_per_m2": 0.29, "ionisation_energy_eV": 4.79, "electron_affinity_eV": 3.72, "ionisation_energy_hse06_eV": 5.22, "electron_affinity_hse06_eV": 3.35, "gap_at_face_eV": 1.07, "tensile_surface_stress_averaged_over_directions_N_per_m": -0.1, "outer_atoms_move_out_from_slab_middle_A": {"Cu": -1.0}}, "structure": {"cell": {"a": 5.42, "c": 9.953}, "sites": [["Cu", "4d", 0, 0.5, 0.25], ["Au", "2a", 0, 0, 0], ["P", "2b", 0, 0, 0.5], ["S", "8i", 0.2173, 0.2173, 0.3738]], "relaxed_in": "r²SCAN", "starting_structure": "a calculated one from the Alexandria database", "slab": {"atoms": 40, "thickness_A": 24.9, "surface_cell": {"a": 5.42, "b": 5.42, "gamma": 90.0}}}, "ground_state": {"method": "r²SCAN", "program": "dft", "energy_above_hull_meV_per_atom": 59, "magnetic_order": "none"}, "run_times": {"this_property": ["The learned potential PET-OMat, first guess at the structure, which DFT may not use (8 atoms): 7 s on 4 vCPUs (AMD EPYC).", "The learned potential PET-OMat, screening and relaxations of candidate slabs, 3 runs (at most 128 atoms): from 66 s (1 face) to 13 min (13 faces) on 16 vCPUs (AMD EPYC), summing to 17 min.", "r²SCAN single point, 12 runs: from 20 s (32 atoms, 12 k-points, cell with vacuum) to 4.9 min (96 atoms, 36 k-points, cell with vacuum) on 16 vCPUs (Intel Xeon), summing to 17 min.", "r²SCAN single point, 7 runs: from 17 s (8 atoms, 96 k-points) to 1.7 min (24 atoms, 16 k-points, cell with vacuum) on 4 vCPUs (Intel Xeon), summing to 5.4 min.", "r²SCAN relaxation in a fixed cell, 8 runs (cell with vacuum): from 19 s (24 atoms, 9 k-points, 6 steps) to 3.3 min (80 atoms, 6 k-points, 12 steps) on 16 vCPUs (Intel Xeon), summing to 11 min.", "r²SCAN single point with band energies, 4 runs (cell with vacuum): from 51 s (40 atoms, 16 k-points, bands at 28 k-points) to 10 min (80 atoms, 12 k-points, bands at 17 k-points) on 16 vCPUs (Intel Xeon), summing to 16 min.", "r²SCAN single point with band energies, 2 runs (8 atoms, bands at 1 k-point): 8 s (75 k-points) and 9 s (5×5×5 k-mesh) on 4 vCPUs (Intel Xeon).", "HSE06 single point with band energies (8 atoms, 5×5×5 k-mesh, bands at 3 k-points): 39 s on 16 vCPUs (Intel Xeon).", "HSE06 single point (24 atoms, 9 k-points, cell with vacuum): 65 s on 16 vCPUs (Intel Xeon).", "Together these used 17 vCPU-hours.", "These runs were for 5 cuts of its faces together."]}}